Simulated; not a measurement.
{"property": "migration barrier, by several methods", "host": "BAs", "host_structure": "zinc-blende", "defect": "interstitial Au", "charge": -1, "unpaired_electrons": 0, "definition": "The highest point of the lowest path that was found on which the guest can travel without end in at least one direction, counted from the defect's lowest form (a form is a relaxed local minimum), at a fixed charge and spin. As for diffusion in equilibrium, the path needn't pass through that form, though a guest that starts there has to get out of it first. The guest may take a host atom's site while that atom stays beside it (within 3.3 Å for the lowest form, unless the path has a lower one, and about 4.7 Å on the way, or 0.3 Å more in the larger cell). It leaves out the energy to form the defect, and any trapping at others. That path is r²SCAN's, for travel within the (1 1 -1) plane. A rough first look in r²SCAN tried the charges +3, +1, 0 and −1, and set aside +3, for which it had no lowest form that held its carriers. This one was taken as the lowest of the rest over part of the gap. It needn't be the stable one at a given Fermi level.", "in_every_method": "The structures are r²SCAN's, in fixed supercells on the host's r²SCAN lattice, and the other methods' values are at those. A method shares the doubts of those that it builds on. There is no zero-point, thermal or spin–orbit term, and the two functionals have no added dispersion term. The values are for supercells with no spin polarisation, and a state with opposite moments on two parts of the defect can be lower. A charged cell has a uniform background, and no correction, which would nearly cancel in a barrier.", "check_against_measurements": "Only the two functionals were set against measurements of anything like this defect. The search can miss a lower form or path, which no later method would mend, and a measured barrier can include trapping or be along a harder direction.", "methods": [{"method": "r²SCAN", "program": "dft", "how": "Plane-wave PAW DFT, on the host's r²SCAN lattice, with the supercell fixed and all atoms free. Forms were relaxed from many starts and joined by climbing-image elastic bands, in r²SCAN at 420 eV, in 64 sites with 2×2×2 k-points. The search then went on from its low forms and hops in 216 sites with one mean-value k-point. In all it took 148 relaxations and 113 bands in r²SCAN. r²SCAN's barrier is from single points on the deciding structures, at 520 eV with 2×2×2 k-points. Those runs were made earlier, and aren't among the times below.", "known_error": "It missed 10 loosely measured barriers of interstitials, most in nitrides, by 0.43 eV on average (at worst 1.15 too low).", "barrier_eV": 1.71}, {"method": "HSE06", "program": "dft", "how": "r²SCAN's value, plus the change from r²SCAN to HSE06 in self-consistent single points, in 64 sites at 520 eV with 2×2×2 k-points.", "known_error": "With its own structures it did about as well as r²SCAN on those.", "barrier_eV": 1.78}, {"method": "RPA+ on r²SCAN's orbitals", "program": "dft", "how": "r²SCAN's value, plus the change from r²SCAN to exact exchange with random-phase correlation and a local short-range correction, evaluated once on r²SCAN's orbitals. That is for the whole cell of 64 sites at 500 eV, without the cores' correlation, at the one k-point (½, ½, 0).", "known_error": "It wasn't checked on this sort of defect, and was no nearer than r²SCAN to other guests' measured barriers. Another k-point moved its change by up to 0.24 eV in a test with a small gap, and by 0.03 or less in four others.", "doubts": ["Some of these results are doubtful; see the notes after them."], "barrier_eV": 1.67, "each_run_with_its_scf": ["12.7 minutes on 32 vCPUs, with 18 GiB", "14.4 minutes on 32 vCPUs, with 18 GiB"], "notes_on_the_results": {"doubts": ["r²SCAN's own value at that k-point differs by 0.42 eV from that with the cell's usual sampling, so the defect's levels disperse or its state differs."]}}, {"method": "RPA+ on HSE06's orbitals", "program": "dft", "how": "HSE06's value, plus the change from HSE06 to exact exchange with random-phase correlation and a local short-range correction, evaluated once on HSE06's orbitals. That is for the whole cell of 64 sites at 500 eV, without the cores' correlation, at the one k-point (½, ½, 0).", "known_error": "It wasn't checked on this sort of defect, and was no nearer than r²SCAN to other guests' measured barriers. Other k-points moved its change by up to 0.05 eV in five hops in Si and Ge.", "doubts": ["Some of these results are doubtful; see the notes after them."], "barrier_eV": 1.72, "each_run_with_its_scf": ["15.9 minutes on 32 vCPUs, with 22 GiB", "16.3 minutes on 32 vCPUs, with 22 GiB"], "notes_on_the_results": {"doubts": ["HSE06's own value at that k-point differs by 0.37 eV from that with the cell's usual sampling, so the defect's levels disperse or its state differs."]}}, {"method": "CCSD(T) embedded in RPA+", "program": "dft", "how": "The value in RPA+ on HSE06's orbitals, plus the change when coupled cluster with singles, doubles and perturbative triples replaces it for a region around the defect, in the same cell and at the same k-point. It keeps about 8 to 11 virtual natural orbitals for each occupied one, with an MP2 correction for more. The rest of the crystal stays in RPA+.", "known_error": "It wasn't checked on this sort of defect, and was no nearer than r²SCAN to other guests' measured barriers. A larger region or more virtual orbitals moved it by up to 0.03 eV in five simple closed-shell hops.", "why_null": "It wasn't run, since a region of whole shells, with all the nearest neighbours of the atoms that change, would have over about 48 occupied orbitals, the limit that was set for these machines' memory.", "barrier_eV": null}], "structures": {"about": "r²SCAN's places in the smaller cell, in Å, of the atoms near the change, at the minimum and then at the saddle, where like atoms are paired by nearness. The saddle needn't lie beside the minimum, so the arrows needn't show a single hop, and an atom's periodic image may be nearer to the guest than the place that is shown.", "unit_cell_ang": [[4.784, 0.0, 0.0], [0.0, 4.784, 0.0], [0.0, 0.0, 4.784]], "supercell_ang": [[0.0, 0.0, 9.568], [9.568, 0.0, 0.0], [0.0, 9.568, 0.0]], "atoms": ["Au 0.00 0.00 0.00 → -0.74 -1.28 -0.14", "B -0.51 -1.55 -1.55 → 0.30 0.53 0.05", "B 0.81 -2.13 -2.15 → 0.22 -1.81 -2.11", "As 1.25 1.52 1.52 → 1.24 1.52 1.53", "As -1.31 -3.21 -0.74 → -1.28 -3.53 -0.78", "As -1.30 -0.74 -3.21 → -1.11 -0.80 -3.28", "As -1.31 1.70 -1.01 → -1.09 1.61 -0.92", "As 1.85 -0.98 -0.99 → 1.56 -0.69 -1.01", "B -2.51 -2.10 0.47 → -2.59 -2.25 0.36", "As -1.32 -1.01 1.70 → -1.56 -1.23 2.08", "B -2.51 0.47 -2.10 → -2.33 0.36 -2.06", "As -3.56 -0.83 -0.83 → -3.58 -0.87 -0.87", "B 2.42 2.74 0.35 → 2.44 2.71 0.35", "B 0.02 2.79 -2.08 → 0.06 2.78 -2.10", "B 0.02 -2.08 2.79 → 0.08 -2.11 2.85", "As 1.25 -3.21 1.53 → 1.23 -3.21 1.51", "B 2.65 0.42 -2.14 → 2.65 0.46 -2.18", "As 1.42 -3.40 -3.40 → 1.23 -3.23 -3.20"]}, "run_times": ["r²SCAN single point, in the DFT code, 2 runs (65 atoms): 18 to 19 s each on 16 vCPUs (AMD EPYC).", "HSE06 single point, in the DFT code, 2 runs (65 atoms): 84 to 91 s each on 16 vCPUs (AMD EPYC).", "RPA+ single point on r²SCAN's orbitals, in the DFT code, 2 runs (65 atoms): 761 to 864 s each on 32 vCPUs (AMD EPYC).", "RPA+ single point on HSE06's orbitals, in the DFT code, 2 runs (65 atoms): 957 to 981 s each on 32 vCPUs (AMD EPYC)."]}